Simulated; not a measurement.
{"formula": "Sc4ZrNi2Bi", "space_group": "I4/mcm", "property": "plasma frequency and Fermi velocity", "method": {"name": "r²SCAN", "program": "The DFT code and BoltzTraP2 26.3.1", "known_error": "In our tests on 28 metals, its plasma frequencies missed the measured ones by 13% in the median and were mostly too high, most of all in the magnets Fe and FeSn, at 1.7 and 2.6 times the measured."}, "notes": ["BoltzTraP2 interpolated the bands from 452 irreducible k-points. The sums over the Fermi surface are at 300 K, without spin–orbit coupling. The plasma frequency is Drude's, unscreened. All electrons are taken to have one mean free path λ, which isn't calculated. Correlations that make electrons heavier are left out.", "These are the figures of the magnetic order that is given, and can change much with that order."], "caution": "The crystal's structure or ground state is in some doubt; see the notes after the results.", "structure": {"cell": {"a": 6.963, "c": 13.539}, "sites": [["Sc", "16l", 0.1578, 0.6578, 0.1322], ["Zr", "4c", 0, 0, 0], ["Ni", "8h", 0.3643, 0.8643, 0], ["Bi", "4a", 0, 0, 0.25]], "relaxed_in": "r²SCAN", "starting_structure": "a calculated one, made by putting other elements into a structure from the Materials Project or the Crystallography Open Database and relaxing it with the learned potential PET-OMat"}, "values": {"plasma_frequency_eV": 1.93, "rms_fermi_velocity_1e5_m_per_s": 1.96, "resistivity_times_mean_free_path_1e-16_ohm_m2": 28.5, "lowest_plasma_frequency_eV": 1.23, "highest_plasma_frequency_eV": 2.2, "resistivity_times_mean_free_path_along_best_axis_1e-16_ohm_m2": 22.4, "resistivity_times_mean_free_path_along_worst_axis_1e-16_ohm_m2": 62.8, "spin_polarisation_of_current_percent": -3}, "ground_state": {"method": "r²SCAN", "program": "dft", "energy_above_hull_meV_per_atom": 50, "magnetic_order": "ferromagnetic", "kind_of_order_is_decided_in_this_method": false}, "notes_on_the_results": {"notes": ["The plasma frequency is 2.20 eV in the ab plane and 1.23 along c, with a root mean square of 1.93.", "The resistivity times λ is 22.4 × 10⁻¹⁶ Ω m² in the ab plane and 62.8 along c, with a harmonic mean of 28.5.", "The mean plasma frequency is 1.35 eV for the majority spin and 1.39 eV for the minority spin, which add in squares. In these sums the two spins have 0.30 and 0.46 states per eV and atom, with root-mean-square velocities of 2.16 and 1.82 × 10⁵ m/s. With one relaxation time, the current's spin polarisation is 3%, in favour of the minority spin.", "The remaining notes are on the crystal's structure and ground state.", "The magnetic order is undecided, since no order with opposed spins was tried. DFT often gives a metal weak moments that the real one lacks, so this one's may not be real."]}, "run_times": {"this_property": ["r²SCAN single point with band energies, 7 runs (16 atoms, 245 k-points, spin-polarised): from 30 s (bands at 30 k-points) to 2.4 min (bands at 320 k-points) on 16 vCPUs, summing to 9.4 min.", "BoltzTraP2, band interpolation and Boltzmann transport, 4 runs (16 atoms, 22 bands): from 5 s (30 irreducible k-points) to 8 s (452 irreducible k-points) on 4 vCPUs (Intel Xeon), summing to 23 s.", "Together these used 2.5 vCPU-hours."]}}